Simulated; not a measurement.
{"formula": "TeS", "space_group": "P2_12_12_1", "property": "band gap", "method": {"name": "HSE06, without phonons or spin–orbit coupling, but for the values that name the coupling", "program": "dft", "known_error": "In our tests on 150 semiconductors to which it gave 1 to 4 eV, HSE06 missed the measured gap by 0.3 eV on average, and was up to about 1 eV too narrow in ionic ones."}, "notes": ["HSE06's band edges were sought on its k-mesh, at points where the ground state's bands lie at or near their edges, and where its own levels pointed to a narrower gap. So a place that symmetry doesn't fix is usually taken from those bands, and is only rough.", "The change that spin–orbit coupling makes to the gap is from HSE06 made self-consistent with it.", "In our tests on 16 gaps under 4 eV, HSE06 with the coupling was 0.2 eV narrower than measured on average, and it can be 1 eV narrower in an ionic crystal.", "Coordinates of k are in the reciprocal axes of the conventional cell."], "values": {"band_gap_eV": 1.48, "gap_type": "indirect", "valence_top_at": "zone-boundary point k = (0, 0.5, 0)", "conduction_bottom_at": "near k = (0.42, 0.22, 0)", "least_direct_gap_eV": 1.68, "least_direct_gap_at": "near k = (0, 0.41, 0)", "band_gap_with_spin_orbit_eV": 1.38, "least_direct_gap_with_spin_orbit_eV": 1.56}, "structure": {"cell": {"a": 6.625, "b": 7.472, "c": 10.434}, "sites": [["Te", "4a", 0.2208, 0.0375, 0.3925], ["Te", "4a", 0.2554, 0.3637, 0.6928], ["S", "4a", 0.0764, 0.5583, 0.552], ["S", "4a", 0.1279, 0.0796, 0.6133]], "relaxed_in": "r²SCAN+rVV10", "starting_structure": "a calculated one from the Alexandria database"}, "ground_state": {"method": "r²SCAN+rVV10", "program": "dft", "energy_above_hull_meV_per_atom": 95, "band_gap_eV": 1.04, "band_gap_with_spin_orbit_eV": 0.97, "magnetic_order": "none"}, "notes_on_the_results": {"notes": ["The remaining notes are on the crystal's structure and ground state.", "Another structure of this formula, one built by analogy with a form of TeSe, in space group P1, lies 56 meV per atom below the crystal."]}, "run_times": {"this_property": ["HSE06 single point with band energies (16 atoms, 36 k-points, bands at 7 k-points): 62 s on 32 vCPUs (AMD EPYC).", "HSE06 single point with band energies (16 atoms, 8 k-points, bands at 2 k-points): 61 s on 16 vCPUs (Intel Xeon).", "HSE06+SOC single point with band energies (16 atoms, 8 k-points, bands at 2 k-points): 3.8 min on 32 vCPUs (AMD EPYC).", "Together these used 2.9 vCPU-hours."]}}